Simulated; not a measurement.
{"formula": "PbCe4S8", "space_group": "C2/m", "property": "orbital make-up of the electronic states", "method": {"name": "r²SCAN+rVV10, with Löwdin's projections of the states", "program": "our DFT code", "known_error": "In our tests on 61 crystals, our DFT code and VASP agreed within 0.05 eV on a centre and 1 point on a share nine times in ten, but another choice of orbitals often changes a share by 10 to 60% of itself, and typically moves a centre by 0.1 eV, or by 0.3 for an early metal's d and 0.7 for a metal's p."}, "notes": ["Our DFT code projects the states on free atoms' orbitals, made orthogonal by Löwdin's method, and our own script averages over energy, so counts and shares are approximate.", "A shell's centre is the mean energy of the middle 80% of its filled states, over all its element's atoms, and its marks are the means around their 10% and 90% points. Its count includes its share of the bonds, so a formally empty shell has one too.", "Energies are from the Fermi level, and states are counted down to −12 eV, or −17 for Pb 6s, Pb 6p, Ce 5d and S 3p. A shell may have gaps between its marks, so its centre is a mean and needn't be a level. Weight in a distant band can pull a mark far out, and the centre too.", "Densities of states are of both spins, and are converged to about 5%, except beside narrow peaks and in dips. Those at the Fermi level are averaged over about 0.1 eV, so beside a steep edge they take in its tail.", "Most metals' empty p shells aren't projected on, so their neighbours' counts and shares take in part of that weight.", "The d shell of Ce is wide enough to take in part of the neighbours' states, so its weight in the filled states and at the Fermi level can be too high.", "These states are calculated without spin–orbit coupling, which would split Ce 4f and Pb 6p.", "The remaining notes are on the crystal's structure and ground state.", "r²SCAN leaves the 4f electron of trivalent Ce at the Fermi level, which can make an insulator a metal. A partly filled 4f shell has several states in r²SCAN, and a calculation can end in one that is up to 0.1 eV per atom above the lowest.", "r²SCAN+rVV10 can give a metal moments that are too large, or that the real one lacks, and can choose the wrong order."], "values": {"filled_shells": {"Pb 6s": {"electrons_per_atom": 1.9, "centre_eV": -7.17, "lower_mark_eV": -9.8, "upper_mark_eV": -1.3}, "Pb 6p": {"electrons_per_atom": 1.4, "centre_eV": null, "lower_mark_eV": null, "upper_mark_eV": -2.4}, "Ce 5d": {"electrons_per_atom": 1.9, "centre_eV": null, "lower_mark_eV": null, "upper_mark_eV": -1.9}, "Ce 4f": {"electrons_per_atom": 1.1, "centre_eV": -0.89, "lower_mark_eV": -2.3, "upper_mark_eV": 0.0}, "S 3p": {"electrons_per_atom": 4.5, "centre_eV": -2.42, "lower_mark_eV": -3.6, "upper_mark_eV": -1.5}}, "states_at_the_fermi_level_per_eV_per_atom": 1.59, "mean_states_per_eV_per_atom_in_ranges_from_the_fermi_level": {"−1.5 to 0 eV": 0.34, "−0.3 to 0 eV": 0.51, "0 to 0.3 eV": 0.51, "0 to 1.5 eV": 2.45}, "shares_at_the_fermi_level_percent": {"Ce 4f": 99, "S 3p": 1}, "states_at_the_fermi_level_per_eV_per_atom_of_its_element": {"Pb 6s": 0.009, "Pb 6p": 0.02, "Ce 5d": 0.012, "Ce 4f": 5.1, "S 3p": 0.015}}, "structure": {"cell": {"a": 13.113, "b": 8.307, "c": 9.531, "beta": 131.4}, "sites": [["Pb", "2a", 0, 0, 0], ["Ce", "4h", 0, 0.2559, 0.5], ["Ce", "4i", 0.2851, 0, 0.0019], ["S", "4i", 0.0017, 0, 0.6915], ["S", "4i", 0.461, 0, 0.6562], ["S", "8j", 0.2277, 0.2247, 0.1696]], "relaxed_in": "r²SCAN+rVV10", "starting_structure": "a calculated one from the Alexandria database"}, "ground_state": {"method": "r²SCAN+rVV10", "program": "our DFT code", "energy_above_hull_meV_per_atom": 156, "magnetic_order": "antiferromagnetic", "kind_of_order_is_decided_in_this_method": false}, "notes_on_the_results": {"notes": ["Part of Pb 6p lies far down, among the s bands, which pull its lower mark down to −12.1 eV, and can pull its centre too, which comes out at −4.47 eV, so neither is given as a value.", "Part of Ce 5d lies far down, among the s bands, which pull its lower mark down to −12.1 eV, and can pull its centre too, which comes out at −3.89 eV, so neither is given as a value.", "Within 1.5 eV of the Fermi level the density of states, per eV and atom and averaged over about 0.1 eV, is highest (7.62) at +1.15 eV. It stays above half of that from +0.98 to +1.33 eV. Unaveraged, it is under 0.002, as in a gap or a very light band, from about −0.78 to −0.08 eV."]}, "run_times": {"this_property": ["Our DFT code, r²SCAN+rVV10 single point with density of states (26 atoms, 75 k-points, 405-point k-mesh for the density of states, spin-polarised): 5.9 min on 16 vCPUs (Intel Xeon)."]}}